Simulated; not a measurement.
{"formula": "Rb2AcUSe4", "space_group": "P2/m", "property": "relaxed structure and formation energy", "method": {"name": "r²SCAN+rVV10", "program": "dft", "known_error": "On compounds of Pa to Cm in our tests, with or without rVV10, it missed over 50 measured formation enthalpies by 0.07 to 0.08 eV per atom and 147 volumes by 2.2% on average."}, "notes": ["A learned potential took the relaxation's first steps, and DFT finished it. No distortion of lower symmetry was looked for, except any that an order of spins or orbitals brings, so the crystal may be unstable against one.", "In our tests the cohesive energies of Th to Cm missed by up to 1 eV per atom.", "A label such as Rb1 counts that element's sites, in the structure's order.", "The formation energy is relative to bcc Rb, fcc Ac, α-U and trigonal Se.", "A partly filled 5f shell has several states in r²SCAN, and a calculation can end in one that is up to 0.1 eV per atom above the lowest, with another gap and another ranking of the magnetic orders.", "The moments on uranium are the spins alone, without the orbital moment, which opposes the spin and is usually as large or larger. The real moments on uranium, and their order, may be quite different, or they may vanish.", "Actinium and uranium have no stable isotopes, so this crystal is radioactive.", "r²SCAN+rVV10 can choose the wrong magnetic order, or give one to a crystal that really has none."], "caution": "Some of these results are doubtful; see the notes after them.", "structure": {"cell": {"a": 7.734, "b": 4.457, "c": 8.32, "beta": 108}, "sites": [["Rb", "1a", 0, 0, 0], ["Rb", "1e", 0.5, 0.5, 0], ["Ac", "1f", 0, 0.5, 0.5], ["U", "1g", 0.5, 0, 0.5], ["Se", "2m", 0.2476, 0, 0.7096], ["Se", "2n", 0.2759, 0.5, 0.2961]], "relaxed_in": "r²SCAN+rVV10", "before_relaxation": {"source": "a calculated one from the Alexandria database", "space_group": "P2/m", "cell": {"a": 7.736, "b": 4.451, "c": 8.443, "beta": 107.74}, "sites": [["Rb", "1a", 0, 0, 0], ["Rb", "1e", 0.5, 0.5, 0], ["Ac", "1f", 0, 0.5, 0.5], ["U", "1g", 0.5, 0, 0.5], ["Se", "2m", 0.2503, 0, 0.7064], ["Se", "2n", 0.2818, 0.5, 0.3017]]}}, "values": {"formation_energy_eV_per_atom": -1.844, "cohesive_energy_eV_per_atom": 4.63, "band_gap_eV": 0.29, "gap_is_direct": false, "least_direct_gap_eV": 0.31, "density_g_per_cm3": 5.8, "volume_Å3_per_atom": 34.09, "magnetic_order": "ferromagnetic", "kind_of_order_is_decided_in_this_method": false, "net_moment_μB_per_formula_unit": 3.0, "dimensions_of_bonding": 3, "is_polar": false, "nearest_neighbours_Å": {"U–Se": 2.99, "Ac–Se": 3.1, "Rb–Se": 3.42}, "neighbours": {"Rb1": "6 Se (4 at 3.51 and 2 at 3.52 Å) [RbSe₆ octahedron, angles 79 to 101°]", "Rb2": "6 Se at 3.42 Å [RbSe₆ octahedron, angles 78 to 102°]", "Ac": "6 Se (4 at 3.10 and 2 at 3.11 Å) [AcSe₆ octahedron, angles 84 to 96°]", "U": "6 Se (2 at 2.99 and 4 at 3.01 Å) [USe₆ octahedron, angles 84 to 96°]", "Se1": "1 U at 2.99 Å, 2 Ac at 3.10 Å and 3 Rb (2 at 3.42 and 1 at 3.52 Å)", "Se2": "2 U at 3.01 Å, 1 Ac at 3.11 Å and 3 Rb (1 at 3.42 and 2 at 3.51 Å)"}}, "notes_on_the_results": {"notes": ["Through its 6 Se, Ac shares edges with 2 Ac and 4 U. Through its 6 Se, U shares edges with 4 Ac and 2 U. That count leaves out Rb.", "No energy above the hull was calculated in this method.", "The magnetic order is undecided, since the lowest states are too close to rank with confidence.", "The gap depends on the order: in r²SCAN+rVV10 and on the same k-points, another state, with opposed spins and no net moment, has a gap that is 0.10 eV wider.", "The band gap is indirect, from Γ to the zone-boundary point k = (0.5, 0.5, −0.5). Both edges of the gap belong to the majority spin. The least direct gap within one spin lies at Γ. r²SCAN puts the filled 5f levels of uranium too high and the empty ones too low, so the real gap may be much wider than r²SCAN's. Here k is in the reciprocal axes of the conventional cell.", "The f electrons can settle in several states here, and a plain start needn't reach the lowest. So after a first relaxation and search of the magnetic orders, the DFT code searched for it, on coarse settings and with no symmetry imposed. The r²SCAN+rVV10 structure and order were then found again, starting from that search's orbitals, which have less symmetry than the structure that is given, as the final ones may. A lower state may still exist, as in a larger cell. Each search of the orbitals was also tried with a negligible U, of 10⁻⁶ eV, which can change where it ends. The crystal isn't compared with competing phases, since their orbitals weren't searched in that way. The ground state wasn't run with spin–orbit coupling."]}, "run_times": {"relaxation_and_ground_state": ["The learned potential PET-OMat, first guess at the structure, which DFT may not use (8 atoms): 6 s on 4 vCPUs (AMD EPYC).", "r²SCAN+rVV10 single point, 25 runs: from 38 s (8 atoms, 72 k-points, light settings) to 11 min (8 atoms, 192 k-points, spin-polarised) on 4 vCPUs (Intel Xeon), summing to 87 min.", "r²SCAN+rVV10 single point, 13 runs (spin-polarised): from 30 s (16 atoms, 36 k-points, light settings) to 12 min (16 atoms, 70 k-points) on 16 vCPUs, summing to 42 min.", "r²SCAN+rVV10 relaxation, 3 runs (spin-polarised): from 4.2 min (8 atoms, 140 k-points, 2 steps) to 8.9 min (16 atoms, 70 k-points, 2 steps) on 16 vCPUs (Intel Xeon), summing to 18 min.", "r²SCAN+rVV10 relaxation (8 atoms, 72 k-points, spin-polarised, 8 steps): 24 min on 4 vCPUs (Intel Xeon).", "r²SCAN+rVV10 search for the lowest filling of the orbitals, 6 runs (spin-polarised, light settings): from 38 s to 13 min (both of those: 8 atoms, 12 k-points) on 4 vCPUs (Intel Xeon), summing to 24 min.", "r²SCAN+rVV10 single point with band energies, 2 runs (8 atoms, 140 k-points, spin-polarised): 4.6 min (bands at 29 k-points) and 18 min (bands at 259 k-points) on 4 vCPUs (Intel Xeon).", "Together these used 26 vCPU-hours."]}}